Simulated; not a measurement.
{"formula": "KMnF3", "space_group": "Pm-3m", "property": "the elastic constants, and the bulk, shear and Young's moduli", "method": {"name": "small strains, starting from the crystal as relaxed in PBE", "program": "our DFT code", "run_in": "PBE", "as_run": ["Our DFT code strained the relaxed crystal, in PBE."], "in_general": "The cell is strained slightly along each independent direction, its atoms are relaxed, and the elastic constants are read from the stresses, in the ground state's own method and magnetic order. The moduli are Hill's means for a dense polycrystal at 0 K. They say how a perfect crystal gives at first, and nothing of when it yields or breaks. Our DFT code, VASP or ABINIT gives the forces and stresses, and our own scripts fit the constants to them. Outside our DFT code they also relax the atoms, and they correct VASP's stress for its cutoff."}, "notes": ["Our DFT code strained the relaxed crystal, in PBE."], "values": {"bulk_modulus_in_GPa": 59, "shear_modulus_in_GPa": 26, "Young's_modulus_in_GPa": 68}, "structure": {"cell": {"a": 4.252}, "sites": [["K", "1a", 0, 0, 0], ["Mn", "1b", 0.5, 0.5, 0.5], ["F", "3c", 0, 0.5, 0.5]], "relaxed_in": "PBE", "starting_structure": "a measured one from the Crystallography Open Database"}, "notes_on_the_results": {"notes": ["Elastic constants in GPa (atoms relaxed under strains of about 1%): C₁₁ = 99.9, C₁₂ = 38.7, C₄₄ = 23.1.", "A polycrystal, by Hill's mean: bulk modulus 59.1 GPa, shear modulus 25.9 GPa, Young's modulus 67.8 GPa, Poisson's ratio 0.31."]}, "run_times": {"this_calculation": ["Our DFT code, PBE relaxation in a fixed cell for the elastic constants, 3 runs (10 atoms, 5×5×5 k-mesh, spin-polarised, 1 step): 5 to 6 s each on 4 vCPUs (AMD EPYC), summing to 17 s."]}}